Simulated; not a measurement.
{"series": "recombinative desorption, as the reaction changes (crystal: Si; face: (001)-2×1; cover of the other sites: H; site: neighbouring atoms of two dimers in one row; strain: strained by +3.0% in its plane)", "what_changes": "the reaction", "about": "These values are gathered from the members' own records, and the series may have further members that aren't given here. A pair of members is compared in the methods that have both. The methods disagree on it if two put it in opposite orders, each by more than any stated margin, and it's otherwise too close to tell if one is within that margin. Signs are counted likewise. A percentage is null where the mean size is within the margin. Agreement between methods doesn't show that they're right.", "quantities": [{"quantity": "the barrier from the lowest earlier minimum on the surface to the saddle, in eV", "methods_and_checks": ["Plane-wave PAW DFT on slabs in the DFT code, with no zero-point terms. A learned potential proposed the structures, r²SCAN+rVV10 converged them, and any other method is a single point on those. This sort of step missed our check against measurements. Against 6 measured barriers to the desorption of H₂ from Si, Ge and diamond, and of HCl and HBr from Ge, with zero-point terms added and the lowest of our mechanisms for each, r²SCAN+rVV10 was off by 0.33 eV on average (15% of their mean size), and too high in 4. On the same structures the error was 0.34 eV (15%) in HSE06-D3(BJ), 0.43 eV (19%) in rev-vdW-DF2, 0.49 eV (21%) in RPBE. Of 8 differences over 0.3 eV between those cases, r²SCAN+rVV10 had the right sign in 8, and was off by 0.63 eV (39%) on average. Most of the references rest on desorption peaks with an assumed prefactor, and are uncertain by about 15%. The largest misses, on diamond, are each for one mechanism. RPBE has no dispersion term, so can put a state that dispersion binds, as it does a large adsorbed molecule, far too high. The methods' agreement is therefore also counted without it."], "members": [{"member": "Cl* + H* → HCl(g), at neighbouring atoms of two dimers in one row (Si–Cl and Si–H)", "r²SCAN+rVV10": 2.97, "HSE06-D3(BJ)": 2.95, "rev-vdW-DF2": 2.73, "RPBE": 2.7}, {"member": "H* + H* → H₂(g), at neighbouring atoms of two dimers in one row (Si–H and Si–H)", "r²SCAN+rVV10": 2.35, "HSE06-D3(BJ)": 2.34, "rev-vdW-DF2": 2.1, "RPBE": 2.14}], "agreement": {"margin": 0.03, "all methods but RPBE": {"on_each_member's_sign": {"agree": 2, "disagree": 0}, "on_each_pair's_order": {"agree": 1, "disagree": 0}}, "all methods": {"on_each_member's_sign": {"agree": 2, "disagree": 0}, "on_each_pair's_order": {"agree": 1, "disagree": 0}}, "HSE06-D3(BJ) against r²SCAN+rVV10": {"on_each_member's_sign": {"agree": 2, "disagree": 0}, "on_each_pair's_order": {"agree": 1, "disagree": 0}, "mean_difference": -0.015, "mean_absolute_difference_as_percent_of_the_mean_size": 0.6, "mean_absolute_difference_in_changes_between_members_as_percent_of_their_mean_size": 1.6}, "rev-vdW-DF2 against r²SCAN+rVV10": {"on_each_member's_sign": {"agree": 2, "disagree": 0}, "on_each_pair's_order": {"agree": 1, "disagree": 0}, "mean_difference": -0.245, "mean_absolute_difference_as_percent_of_the_mean_size": 9.2, "mean_absolute_difference_in_changes_between_members_as_percent_of_their_mean_size": 1.6}, "RPBE against r²SCAN+rVV10": {"on_each_member's_sign": {"agree": 2, "disagree": 0}, "on_each_pair's_order": {"agree": 1, "disagree": 0}, "mean_difference": -0.24, "mean_absolute_difference_as_percent_of_the_mean_size": 9.0, "mean_absolute_difference_in_changes_between_members_as_percent_of_their_mean_size": 9.7}}}, {"quantity": "the largest rise on the whole way from the reactants to the products, any desorption included, in eV", "methods_and_checks": ["Plane-wave PAW DFT on slabs in the DFT code, with no zero-point terms. A learned potential proposed the structures, r²SCAN+rVV10 converged them, and any other method is a single point on those. This sort of step missed our check against measurements. Against 6 measured barriers to the desorption of H₂ from Si, Ge and diamond, and of HCl and HBr from Ge, with zero-point terms added and the lowest of our mechanisms for each, r²SCAN+rVV10 was off by 0.33 eV on average (15% of their mean size), and too high in 4. On the same structures the error was 0.34 eV (15%) in HSE06-D3(BJ), 0.43 eV (19%) in rev-vdW-DF2, 0.49 eV (21%) in RPBE. Of 8 differences over 0.3 eV between those cases, r²SCAN+rVV10 had the right sign in 8, and was off by 0.63 eV (39%) on average. Most of the references rest on desorption peaks with an assumed prefactor, and are uncertain by about 15%. The largest misses, on diamond, are each for one mechanism. RPBE has no dispersion term, so can put a state that dispersion binds, as it does a large adsorbed molecule, far too high. The methods' agreement is therefore also counted without it."], "members": [{"member": "Cl* + H* → HCl(g), at neighbouring atoms of two dimers in one row (Si–Cl and Si–H)", "r²SCAN+rVV10": 3.11, "HSE06-D3(BJ)": 3.1, "rev-vdW-DF2": 3.05, "RPBE": 2.82}, {"member": "H* + H* → H₂(g), at neighbouring atoms of two dimers in one row (Si–H and Si–H)", "r²SCAN+rVV10": 2.35, "HSE06-D3(BJ)": 2.34, "rev-vdW-DF2": 2.2, "RPBE": 2.14}], "agreement": {"margin": 0.03, "all methods but RPBE": {"on_each_member's_sign": {"agree": 2, "disagree": 0}, "on_each_pair's_order": {"agree": 1, "disagree": 0}}, "all methods": {"on_each_member's_sign": {"agree": 2, "disagree": 0}, "on_each_pair's_order": {"agree": 1, "disagree": 0}}, "HSE06-D3(BJ) against r²SCAN+rVV10": {"on_each_member's_sign": {"agree": 2, "disagree": 0}, "on_each_pair's_order": {"agree": 1, "disagree": 0}, "mean_difference": -0.01, "mean_absolute_difference_as_percent_of_the_mean_size": 0.4, "mean_absolute_difference_in_changes_between_members_as_percent_of_their_mean_size": 0.0}, "rev-vdW-DF2 against r²SCAN+rVV10": {"on_each_member's_sign": {"agree": 2, "disagree": 0}, "on_each_pair's_order": {"agree": 1, "disagree": 0}, "mean_difference": -0.105, "mean_absolute_difference_as_percent_of_the_mean_size": 3.8, "mean_absolute_difference_in_changes_between_members_as_percent_of_their_mean_size": 11.8}, "RPBE against r²SCAN+rVV10": {"on_each_member's_sign": {"agree": 2, "disagree": 0}, "on_each_pair's_order": {"agree": 1, "disagree": 0}, "mean_difference": -0.25, "mean_absolute_difference_as_percent_of_the_mean_size": 9.2, "mean_absolute_difference_in_changes_between_members_as_percent_of_their_mean_size": 10.5}}}, {"quantity": "the reaction energy, in eV", "methods_and_checks": ["Plane-wave PAW DFT on slabs in the DFT code, with no zero-point terms. A learned potential proposed the structures, r²SCAN+rVV10 converged them, and any other method is a single point on those. This sort of step missed our check against measurements. Against 6 measured barriers to the desorption of H₂ from Si, Ge and diamond, and of HCl and HBr from Ge, with zero-point terms added and the lowest of our mechanisms for each, r²SCAN+rVV10 was off by 0.33 eV on average (15% of their mean size), and too high in 4. On the same structures the error was 0.34 eV (15%) in HSE06-D3(BJ), 0.43 eV (19%) in rev-vdW-DF2, 0.49 eV (21%) in RPBE. Of 8 differences over 0.3 eV between those cases, r²SCAN+rVV10 had the right sign in 8, and was off by 0.63 eV (39%) on average. Most of the references rest on desorption peaks with an assumed prefactor, and are uncertain by about 15%. The largest misses, on diamond, are each for one mechanism. RPBE has no dispersion term, so can put a state that dispersion binds, as it does a large adsorbed molecule, far too high. The methods' agreement is therefore also counted without it."], "members": [{"member": "Cl* + H* → HCl(g), at neighbouring atoms of two dimers in one row (Si–Cl and Si–H)", "r²SCAN+rVV10": 3.11, "HSE06-D3(BJ)": 3.1, "rev-vdW-DF2": 3.05, "RPBE": 2.72}, {"member": "H* + H* → H₂(g), at neighbouring atoms of two dimers in one row (Si–H and Si–H)", "r²SCAN+rVV10": 2.26, "HSE06-D3(BJ)": 2.28, "rev-vdW-DF2": 2.2, "RPBE": 2.05}], "agreement": {"margin": 0.03, "all methods but RPBE": {"on_each_member's_sign": {"agree": 2, "disagree": 0}, "on_each_pair's_order": {"agree": 1, "disagree": 0}}, "all methods": {"on_each_member's_sign": {"agree": 2, "disagree": 0}, "on_each_pair's_order": {"agree": 1, "disagree": 0}}, "HSE06-D3(BJ) against r²SCAN+rVV10": {"on_each_member's_sign": {"agree": 2, "disagree": 0}, "on_each_pair's_order": {"agree": 1, "disagree": 0}, "mean_difference": 0.005, "mean_absolute_difference_as_percent_of_the_mean_size": 0.6, "mean_absolute_difference_in_changes_between_members_as_percent_of_their_mean_size": 3.5}, "rev-vdW-DF2 against r²SCAN+rVV10": {"on_each_member's_sign": {"agree": 2, "disagree": 0}, "on_each_pair's_order": {"agree": 1, "disagree": 0}, "mean_difference": -0.06, "mean_absolute_difference_as_percent_of_the_mean_size": 2.2, "mean_absolute_difference_in_changes_between_members_as_percent_of_their_mean_size": 0.0}, "RPBE against r²SCAN+rVV10": {"on_each_member's_sign": {"agree": 2, "disagree": 0}, "on_each_pair's_order": {"agree": 1, "disagree": 0}, "mean_difference": -0.3, "mean_absolute_difference_as_percent_of_the_mean_size": 11.2, "mean_absolute_difference_in_changes_between_members_as_percent_of_their_mean_size": 21.2}}}]}